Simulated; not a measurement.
{"formula": "KVO2(SeO4)·3H2O", "space_group": "P2_1", "property": "band gap under pressure", "method": {"name": "r²SCAN, from cells of slightly less and more volume with the shape and atoms relaxed, at 0 K", "program": "dft", "known_error": "In our tests of r²SCAN on nine mostly stiff crystals without moments, the gap's dE/d ln V was on average 1.0 eV from the measured one and its dE/dP 7 meV per GPa, though a soft crystal's error per GPa can be many times that."}, "notes": ["The remaining notes are on the crystal's structure and ground state.", "In a chromate or an alkali metal's vanadate, the gap in r²SCAN can be too wide, as four were by 15 to 23% in our tests."], "caution": "Some of these results are doubtful; see the notes after them.", "values": {"gap_slope_with_pressure_meV_per_GPa": 2.1, "gap_slope_with_log_volume_eV": -0.06, "least_direct_gap_slope_with_log_volume_eV": -0.09, "hydrostatic_bulk_modulus_GPa": 27.7}, "structure": {"cell": {"a": 6.36, "b": 9.784, "c": 6.654, "beta": 107.19}, "sites": [["K", "2a", 0.185, 0.0035, 0.1781], ["V", "2a", 0.1196, 0.3487, 0.3868], ["H", "2a", 0.0355, 0.1164, 0.6537], ["H", "2a", 0.1809, 0.6194, 0.2698], ["H", "2a", 0.2673, 0.5573, 0.6938], ["H", "2a", 0.3098, 0.4246, 0.8178], ["H", "2a", 0.3914, 0.6843, 0.0844], ["H", "2a", 0.4785, 0.206, 0.6853], ["Se", "2a", 0.42, 0.8535, 0.7329], ["O", "2a", 0.0451, 0.2967, 0.1462], ["O", "2a", 0.0574, 0.5613, 0.2831], ["O", "2a", 0.1687, 0.8765, 0.5642], ["O", "2a", 0.1893, 0.208, 0.5261], ["O", "2a", 0.2038, 0.4664, 0.6964], ["O", "2a", 0.374, 0.7159, 0.2167], ["O", "2a", 0.4255, 0.4084, 0.415], ["O", "2a", 0.4595, 0.692, 0.7906], ["O", "2a", 0.4589, 0.9501, 0.938]], "relaxed_in": "r²SCAN", "starting_structure": "a calculated one from the Materials Project"}, "ground_state": {"method": "r²SCAN", "program": "dft", "energy_above_hull_meV_per_atom": 3, "band_gap_eV": 3.25, "magnetic_order": "none"}, "notes_on_the_results": {"notes": ["With 2% less and more volume (steps of 0.02 in ln V), and the shape and atoms relaxed, the pressure changes by +0.59 and −0.52 GPa, which is a bulk modulus of 27.7 GPa. Each 1% of volume changes a by 0.10%, b by 0.51% and c by 0.36%, and the angles too.", "The r²SCAN gap changes by +1 meV when squeezed and by −1 meV when stretched, so dE/d ln V is −0.06 eV and dE/dP is 2.1 meV per GPa.", "The least direct gap changes by +2 meV when squeezed and by −2 meV when stretched, so its dE/d ln V is −0.09 eV and its dE/dP is 3.2 meV per GPa.", "A slope of under 1 eV in the volume is within the method's error, so even its sign is unsure."]}, "run_times": {"this_property": ["r²SCAN relaxation in a fixed cell, 9 runs (36 atoms, 96 k-points): from 26 s (2 steps) to 83 s (7 steps) on 16 vCPUs (AMD EPYC), summing to 7.9 min.", "r²SCAN single point with band energies, 3 runs (36 atoms, 24 k-points, bands at 35 k-points): 16 to 17 s each on 16 vCPUs (AMD EPYC), summing to 49 s.", "Together these used 2.3 vCPU-hours."]}}